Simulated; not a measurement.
{"material": "amorphous SiO₂/largely crystalline HfO₂ with an oxide layer of Sn", "family": "dipole layers between amorphous silica and largely crystalline hafnia", "design": {"dopant": "Sn", "codopant": null, "share": 50}, "added_cations_1e14_per_cm2": {"Sn": 7.26}, "method": "Learned potentials made this structure. NEP89 quenched the two films, and PET-MAD relaxed them, and then, with every mass set to 25 u, melted the middle of the stack at 5000 K, held it at 3200 K for 4.5 ps, cooled it to 1400 K in 9 ps and then to 100 K, and relaxed it. r²SCAN at 500 eV (PAW, Γ point, dipole correction) then relaxed it for up to 12 steps, towards 0.12 eV/Å. Atoms tagged 0 stayed where the potentials put them, and those tagged 2 moved as one body. The undoped stacks' and crystalline oxides' values were calculated beforehand in the DFT code, with the same PAW files. A threshold shift is the vacuum step of a blank, which is the same stack with a layer of HfO₂, less this stack's.", "check_against_measurements": "This method missed its check: for six elements, differences between mean shifts were 0.32 V off, where 0.25 was allowed and predicting no change gives 0.44. That supports a large change's direction, and not its size. The other quantities are unchecked. No measured shift was compared for Sn.", "limits": "There is no silicon channel, gate metal or fixed charge, and the layer was put at the interface by hand. The potentials have no explicit long-range electrostatics. PET-MAD's energies favour large dipoles more than r²SCAN's do, so it probably exaggerates differences between layers. The slab's free faces can set its gap. The melt's height is fixed by an assumed volume for each oxide, which the added thickness mostly repeats.", "note": "This is one small glass. Its step scatters from glass to glass by 0.6 to 1.2 V, depending on the layer, so only the mean of many is a prediction. A state's shares are as the DFT code divides it among the atoms, and another division would give other shares.", "zero_of_the_shifts": "The blank only adds HfO₂ to HfO₂, which should shift nothing, yet its vacuum step lies 0.26 ± 0.05 V from that of the stack with no layer, for an unknown cause. So the zero of these shifts is unsure by about that much, and those from the blank were mostly more negative than the measured ones. This layer's mean shift is negative from the blank and positive from the stack with no layer, so the calculation doesn't show which way it moves a threshold.", "threshold_shift_of_all_cells_V": {"mean": -0.005, "standard_error": 0.066, "cells": 121, "mean_from_the_stack_with_no_layer": 0.246}, "r2SCAN": {"vacuum_step_hafnia_less_silica_eV": -2.33, "slab_gap_eV": 3.618, "highest_filled_state_shares": {"O": 0.95, "Si": 0.0, "Hf": 0.04, "Sn": 0.01}, "lowest_empty_state_shares": {"O": 0.6, "Si": 0.03, "Hf": 0.08, "Sn": 0.29}, "threshold_shift_V": 0.916, "largest_force_left_eV_per_angstrom": 0.074, "dopants": {"Sn": {"effective_coordination_number": 4.83, "oxygen_bond_angstrom": 2.002, "share_of_its_oxygens_on_Si": 0.44, "share_of_its_oxygens_on_Hf": 0.56}}, "Si_O_Si_bridges": 40, "oxygens_on_one_Si": 18, "O_O_bonds": 0}, "structure_from_the_learned_potentials": {"cell_angstrom": [10.5, 10.5, 29.0], "elements": "O O O O O Si Si O Si Si Si O Si Si O O O Si O Si Si O O Si Si Si O O O O O Si O O O O O O O O Si O O O Si O O O O O O O O Si O O O Si Si O Si Si Si O Si O Si O O O O O Hf O O O Hf O Hf O O O O O O O Hf O O O Hf Hf O O O O Hf O O O O O O Hf Hf O Hf O Hf O O Hf O O Hf Hf O O Hf O Hf O Hf O Hf O Hf O O Hf O Hf O O Hf O O O O O O O Hf Hf O O O O Sn Sn O Sn O O Sn O O O Sn O Sn O O Sn O O O Sn", "tags": "101011000000111100101101001100010011001110100001010111001011010010110110211222221212112212212221212111111112222111222112211211122212121221211211111111111111111111111111", "positions_angstrom": [[8.106, 3.282, 15.892], [6.463, 9.793, 5.171], [6.116, 7.695, 11.892], [7.145, 3.904, 5.551], [7.19, 5.392, 12.529], [9.353, 0.849, 8.93], [5.062, 9.721, 6.009], [4.737, 3.018, 6.095], [2.286, 0.317, 6.088], [1.471, 7.931, 7.357], [6.609, 5.971, 8.444], [3.157, 4.156, 7.825], [3.191, 4.947, 11.759], [7.026, 2.152, 16.718], [1.281, 8.194, 8.962], [2.467, 5.846, 12.9], [5.326, 6.929, 8.069], [5.747, 4.28, 6.286], [1.887, 7.072, 15.071], [3.699, 2.698, 7.284], [1.079, 9.46, 9.978], [5.758, 2.801, 15.52], [3.79, 0.089, 5.452], [2.147, 5.62, 14.458], [8.681, 3.822, 6.119], [6.807, 9.943, 8.438], [10.139, 10.176, 9.696], [6.948, 10.077, 12.481], [4.597, 8.189, 5.899], [6.177, 4.528, 7.837], [0.676, 4.201, 8.463], [3.371, 1.346, 9.719], [8.748, 3.639, 7.739], [8.982, 10.395, 5.231], [3.127, 3.445, 12.284], [6.774, 5.957, 10.028], [1.889, 9.407, 6.8], [8.011, 6.479, 7.723], [9.738, 2.231, 9.674], [7.722, 0.744, 8.872], [2.15, 4.054, 9.112], [4.516, 2.015, 8.503], [6.041, 2.732, 12.631], [9.978, 0.842, 7.448], [9.97, 1.032, 5.832], [5.452, 10.163, 7.548], [8.366, 7.775, 5.408], [2.29, 2.564, 9.745], [2.732, 6.909, 7.105], [0.81, 8.851, 11.5], [0.962, 0.732, 5.224], [9.092, 3.588, 13.426], [2.352, 10.493, 9.673], [10.004, 0.904, 17.043], [9.45, 2.54, 5.472], [2.49, 1.681, 6.962], [4.697, 5.49, 11.593], [7.912, 9.303, 5.75], [7.133, 8.878, 11.405], [6.648, 9.176, 9.862], [9.066, 6.73, 6.463], [6.155, 6.12, 11.518], [4.341, 6.862, 6.76], [4.889, 5.607, 5.855], [10.073, 8.139, 12.364], [9.337, 5.275, 5.781], [9.723, 3.716, 9.03], [4.203, 1.078, 11.064], [0.046, 7.358, 6.793], [2.449, 5.106, 10.31], [9.252, 4.704, 10.2], [7.828, 9.237, 7.383], [9.698, 9.458, 22.289], [1.657, 6.034, 19.56], [6.528, 3.455, 17.826], [0.311, 0.708, 22.01], [7.03, 7.707, 23.38], [5.878, 2.458, 23.82], [4.439, 2.456, 22.3], [3.07, 9.449, 23.762], [4.456, 9.554, 20.25], [0.626, 5.958, 23.826], [9.088, 4.389, 18.173], [5.879, 5.961, 23.82], [3.632, 7.761, 17.578], [3.51, 0.534, 18.399], [7.03, 4.208, 23.386], [3.069, 5.952, 23.774], [9.547, 9.219, 20.121], [0.312, 4.206, 22.013], [9.696, 2.458, 22.292], [3.756, 7.73, 19.579], [3.033, 0.706, 21.815], [5.559, 4.206, 22.004], [3.07, 2.448, 23.778], [5.781, 5.999, 16.155], [9.697, 5.958, 22.288], [4.395, 2.417, 20.179], [0.627, 2.455, 23.829], [9.514, 2.698, 20.146], [3.804, 4.979, 18.026], [2.919, 1.87, 14.506], [2.367, 10.192, 16.08], [5.448, 0.718, 19.37], [9.741, 4.444, 16.168], [4.268, 5.915, 20.306], [2.088, 0.68, 19.629], [5.56, 7.704, 21.994], [4.441, 5.954, 22.299], [3.036, 7.694, 21.814], [8.317, 2.462, 23.758], [0.421, 7.696, 19.478], [5.158, 9.364, 15.955], [8.029, 7.804, 17.736], [1.778, 7.703, 23.399], [1.777, 4.203, 23.405], [8.286, 4.208, 21.801], [9.264, 6.21, 15.691], [7.553, 7.683, 19.677], [8.286, 0.712, 21.8], [7.027, 0.708, 23.383], [9.692, 6.145, 20.122], [8.639, 0.71, 19.666], [8.318, 9.458, 23.75], [0.329, 4.375, 19.263], [7.019, 1.975, 19.87], [4.053, 0.738, 16.055], [3.034, 4.196, 21.821], [0.628, 9.456, 23.827], [4.443, 9.454, 22.292], [4.813, 0.448, 14.098], [1.779, 0.704, 23.401], [8.476, 1.407, 17.622], [0.314, 7.708, 22.005], [7.66, 3.949, 19.533], [5.879, 9.458, 23.813], [8.318, 5.962, 23.752], [1.915, 9.05, 19.66], [8.288, 7.706, 21.798], [3.518, 2.591, 16.915], [0.412, 7.854, 17.448], [5.557, 0.708, 21.998], [1.98, 3.064, 15.772], [6.029, 7.756, 16.868], [0.189, 2.092, 16.182], [5.888, 1.031, 17.37], [7.383, 8.388, 15.272], [0.237, 0.711, 18.553], [4.233, 1.928, 12.84], [9.31, 8.161, 15.825], [7.047, 5.765, 19.837], [9.073, 5.043, 12.095], [7.083, 9.923, 19.562], [10.284, 6.512, 12.371], [3.407, 4.147, 19.711], [8.677, 8.381, 11.503], [1.762, 2.891, 19.65], [7.454, 1.076, 15.165], [6.512, 9.945, 14.404], [5.704, 7.778, 18.885], [7.346, 2.843, 14.027], [0.888, 4.561, 14.733], [9.944, 8.611, 13.912], [4.911, 4.287, 16.605], [9.814, 10.018, 16.303], [3.284, 4.698, 15.232], [0.944, 4.314, 17.361], [2.129, 8.339, 16.504]]}, "structure_after_r2SCAN": {"cell_angstrom": [10.5, 10.5, 29.0], "elements": "O O O O O Si Si O Si Si Si O Si Si O O O Si O Si Si O O Si Si Si O O O O O Si O O O O O O O O Si O O O Si O O O O O O O O Si O O O Si Si O Si Si Si O Si O Si O O O O O Hf O O O Hf O Hf O O O O O O O Hf O O O Hf Hf O O O O Hf O O O O O O Hf Hf O Hf O Hf O O Hf O O Hf Hf O O Hf O Hf O Hf O Hf O Hf O O Hf O Hf O O Hf O O O O O O O Hf Hf O O O O Sn Sn O Sn O O Sn O O O Sn O Sn O O Sn O O O Sn", "tags": "101011000000111100101101001100010011001110100001010111001011010010110110211222221212112212212221212111111112222111222112211211122212121221211211111111111111111111111111", "positions_angstrom": [[8.124, 3.809, 15.536], [6.463, 9.793, 5.171], [6.3, 7.762, 11.946], [7.145, 3.904, 5.551], [7.326, 5.438, 12.507], [9.342, 0.887, 8.924], [5.062, 9.721, 6.009], [4.737, 3.018, 6.095], [2.286, 0.317, 6.088], [1.471, 7.931, 7.357], [6.609, 5.971, 8.444], [3.157, 4.156, 7.825], [3.272, 5.203, 11.563], [7.125, 2.628, 16.334], [1.29, 8.222, 8.952], [2.598, 6.265, 12.567], [5.326, 6.929, 8.069], [5.747, 4.28, 6.286], [2.044, 7.521, 14.694], [3.699, 2.698, 7.284], [1.132, 9.55, 9.885], [5.812, 3.267, 15.128], [3.79, 0.089, 5.452], [2.257, 6.054, 14.115], [8.681, 3.822, 6.119], [6.807, 9.943, 8.438], [10.168, 10.228, 9.664], [7.075, 10.264, 12.273], [4.597, 8.189, 5.899], [6.177, 4.528, 7.837], [0.676, 4.201, 8.463], [3.371, 1.398, 9.666], [8.748, 3.639, 7.739], [8.982, 10.395, 5.231], [3.136, 3.744, 12.183], [6.886, 6.033, 10.015], [1.889, 9.407, 6.8], [8.011, 6.479, 7.723], [9.707, 2.271, 9.685], [7.715, 0.746, 8.883], [2.151, 4.096, 9.083], [4.516, 2.015, 8.503], [6.133, 2.93, 12.261], [9.978, 0.842, 7.448], [9.97, 1.032, 5.832], [5.452, 10.163, 7.548], [8.366, 7.775, 5.408], [2.31, 2.636, 9.77], [2.732, 6.909, 7.105], [0.957, 9.046, 11.436], [0.962, 0.732, 5.224], [9.298, 3.825, 13.246], [2.387, 10.56, 9.526], [10.097, 1.372, 16.642], [9.45, 2.54, 5.472], [2.49, 1.681, 6.962], [4.821, 5.608, 11.473], [7.912, 9.303, 5.75], [7.236, 8.961, 11.345], [6.657, 9.134, 9.825], [9.066, 6.73, 6.463], [6.276, 6.215, 11.496], [4.341, 6.862, 6.76], [4.889, 5.607, 5.855], [10.203, 8.378, 12.255], [9.337, 5.275, 5.781], [9.724, 3.739, 9.015], [4.162, 1.132, 11.026], [0.046, 7.358, 6.793], [2.508, 5.266, 10.136], [9.296, 4.816, 10.123], [7.828, 9.237, 7.383], [9.871, 9.93, 21.871], [1.808, 6.506, 19.162], [6.603, 3.929, 17.462], [0.484, 1.18, 21.591], [7.203, 8.179, 22.962], [6.052, 2.93, 23.401], [4.612, 2.928, 21.882], [3.243, 9.921, 23.344], [4.617, 10.008, 19.844], [0.799, 6.43, 23.407], [9.218, 4.836, 17.794], [6.052, 6.433, 23.401], [3.746, 8.206, 17.194], [3.648, 0.988, 18.032], [7.204, 4.68, 22.967], [3.242, 6.424, 23.355], [9.726, 9.704, 19.722], [0.485, 4.678, 21.594], [9.869, 2.93, 21.874], [3.9, 8.176, 19.178], [3.206, 1.178, 21.396], [5.732, 4.678, 21.585], [3.243, 2.92, 23.36], [5.871, 6.438, 15.726], [9.87, 6.43, 21.87], [4.571, 2.91, 19.769], [0.8, 2.927, 23.411], [9.681, 3.158, 19.743], [3.914, 5.49, 17.629], [3.019, 2.194, 14.271], [2.429, 10.628, 15.789], [5.612, 1.177, 18.997], [9.842, 4.827, 15.771], [4.427, 6.363, 19.897], [2.202, 1.139, 19.227], [5.733, 8.176, 21.576], [4.615, 6.426, 21.881], [3.209, 8.166, 21.395], [8.491, 2.934, 23.339], [0.576, 8.155, 19.106], [5.289, 9.824, 15.727], [8.169, 8.206, 17.38], [1.952, 8.175, 22.98], [1.95, 4.675, 22.987], [8.46, 4.68, 21.382], [9.365, 6.596, 15.346], [7.683, 8.12, 19.303], [8.459, 1.184, 21.382], [7.2, 1.18, 22.964], [9.838, 6.618, 19.721], [8.797, 1.17, 19.25], [8.491, 9.93, 23.332], [0.466, 4.823, 18.865], [7.179, 2.424, 19.491], [4.135, 1.162, 15.796], [3.207, 4.668, 21.403], [0.801, 9.928, 23.408], [4.616, 9.926, 21.873], [4.93, 0.813, 13.864], [1.952, 1.176, 22.982], [8.593, 1.922, 17.24], [0.488, 8.18, 21.586], [7.779, 4.399, 19.12], [6.052, 9.93, 23.394], [8.492, 6.434, 23.334], [2.06, 9.522, 19.263], [8.462, 8.178, 21.379], [3.608, 3.068, 16.607], [0.532, 8.28, 17.075], [5.73, 1.18, 21.58], [2.097, 3.507, 15.416], [6.122, 8.167, 16.507], [0.27, 2.546, 15.764], [6.016, 1.515, 17.011], [7.491, 8.809, 14.982], [0.373, 1.2, 18.138], [4.308, 2.236, 12.617], [9.393, 8.546, 15.604], [7.191, 6.211, 19.476], [9.273, 5.303, 11.974], [7.246, 10.383, 19.145], [10.458, 6.754, 12.302], [3.55, 4.607, 19.288], [8.789, 8.479, 11.402], [1.915, 3.347, 19.276], [7.565, 1.58, 14.832], [6.65, 10.406, 14.178], [5.841, 8.211, 18.519], [7.38, 3.364, 13.655], [1.008, 4.998, 14.376], [10.1, 8.951, 13.752], [5.004, 4.747, 16.224], [9.831, 10.454, 16.01], [3.396, 5.129, 14.871], [1.072, 4.725, 16.989], [2.235, 8.769, 16.125]]}, "run_times": ["melt and quench of 2 cells with the learned potential PET-MAD, 64 runs (168 atoms): 2,210 to 6,397 s each on 4 vCPUs (AMD EPYC, Intel Xeon).", "r²SCAN relaxation, 126 runs (168 atoms): 108 to 1,826 s each on 16 vCPUs (AMD EPYC, Intel Xeon).", "HSE06 single point, 4 runs (168 atoms): 455 to 894 s each on 16 vCPUs (AMD EPYC, Intel Xeon)."]}